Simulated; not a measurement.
{"formula": "Ba3V2O8", "space_group": "R-3m", "property": "the gap and the moments in a hybrid functional", "method": {"name": "a hybrid functional, starting from the crystal as relaxed in r²SCAN", "program": "dft", "settings": {"hybrid": "r2SCAN0"}, "run_in": "r²SCAN0", "as_run": ["The DFT code calculated the crystal as relaxed in r²SCAN, with no atom moved, in r²SCAN0, which has 25% exact exchange at every range, with the rest of exchange and correlation from r²SCAN."], "in_general": "Bands and any moments are made self-consistent in the hybrid from the ground state's magnetic order, with atoms held and without spin–orbit coupling. The less a crystal screens, the more exact exchange it needs. In our tests against 125 nonmagnetic solids' measured gaps, HSE06 was mostly nearer where PBE0 gave under 5 eV, which averaged 0.5 too wide. PBE0 was nearer above. Beyond 6.5 eV both fell short. The DFT code gives the levels and the moments, and our own scripts find the band edges among them."}, "notes": ["The DFT code calculated the crystal as relaxed in r²SCAN, with no atom moved, in r²SCAN0, which has 25% exact exchange at every range, with the rest of exchange and correlation from r²SCAN."], "values": {"band_gap_by_r²SCAN0_in_eV": 6.46}, "structure": {"cell": {"a": 5.79, "c": 21.344}, "sites": [["Ba", "3a", 0, 0, 0], ["Ba", "6c", 0, 0, 0.2051], ["V", "6c", 0, 0, 0.4072], ["O", "6c", 0, 0, 0.3276], ["O", "18h", 0.161, 0.839, 0.5657]], "relaxed_in": "r²SCAN", "starting_structure": "a measured one from the Crystallography Open Database"}, "notes_on_the_results": {"notes": ["Band gap (r²SCAN0): 6.46 eV, indirect, from the zone-boundary point k = (0, 0, 1.5) to the zone-boundary point k = (0.5, 0, 0.5). The least direct gap is 6.63 eV, at the zone-boundary point k = (0.5, 0, 0.5). r²SCAN's own gap is 4.19 eV, and its least direct gap is 4.35 eV. Here k is in the reciprocal axes of the conventional cell."]}, "run_times": {"this_calculation": ["r²SCAN0 single point with band energies (13 atoms, 25 k-points, bands at 4 k-points): 9 s on 16 vCPUs (AMD EPYC)."]}}